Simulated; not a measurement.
{"fragment": "CH3CHCH2", "formula": "C3H6", "covered_by": "Pt*, 20 in the cell, or 12.7 a nm²", "face": "PtSi(011)", "about": "Part of a network of reactions for the thermal atomic layer deposition of PtSi on itself. The slab was cut from the crystal at rev-vdW-DF2's lattice (a = 5.657, b = 3.626, c = 5.967 Å), and is 8.2 Å thick, with its lowest 50% of atoms held and Si outermost. In rev-vdW-DF2 it had the lowest surface energy of 37 endings of 9 low-index faces that aren't polar, each in its smallest cell, at chemical potentials midway between those of the film's equilibria with its two neighbouring solids. In rev-vdW-DF2's tests of this slab with Cl, CO and an adatom, a finer k-mesh than the energies' moved an energy of adsorption by up to 0.02 eV (1.4%), and more held layers by 0.11 eV (9.7%), where the percentages are of those energies' mean size.", "method": "Plane-wave PAW DFT in our DFT code. rev-vdW-DF2 made the structures and vibrations, from starts that learned potentials proposed, and r²SCAN+rVV10, optB88-vdW and RPBE are single points on those structures. optB88-vdW is close kin to rev-vdW-DF2, so their agreement shows little. RPBE has no dispersion, so it binds large fragments too weakly, to the slab and to each other. A star marks what is adsorbed. Energies are electronic, with no zero-point energy unless they say so. PET-MAD ran with D3 dispersion. The slab is Pt48Si48, with its lowest 48 atoms held, in a cell of 1.58 nm² by 27.5 Å, with a dipole correction. Its k-mesh is 2×2 shifted for structures and 2×2 shifted for energies, which are extrapolated from a Gaussian smearing of 0.2 eV. Each energy had a search for lower electronic states. rev-vdW-DF2's also tested for a magnet, and the other methods have spin only where it found one. In a bond or a structure the slab's atoms are marked (s) and the layer's (l), and z is from the slab's highest atom under the layer alone. Atoms count as bonded within 1.22 times the sum of their covalent radii plus 0.1 Å, and hollows of different stacking aren't told apart. Wavenumbers are with the slab held still, so by the reduced mass the stretch of a bond to one of its atoms is too low, by up to about half where that atom is much the lighter. The layer is held still too, so the stretch of a heavy atom's bond to one of its light atoms can be several times too low. The layer serves as the surface. Its atoms stay near their places in the lowest arrangement found in which all touch the slab, and none of the slab's moves by over about 1.8 Å. Each energy is taken against that layer alone. Whatever the equation names is added to the whole layer. Whether such a layer would form, or last at a process's temperature, isn't tested here.", "the_layer_alone_in_rev-vdW-DF2": {"copies_by_their_bonds": {"Pt to 1 Pt and 2 Si": 8, "Pt to 2 Pt and 2 Si": 4, "Pt to 1 Pt and 1 Si": 4, "Pt to 3 Pt and 2 Si": 4}, "contacts_of_bonding_length_between_copies": {"Pt–Pt": 40}, "it_rebuilds_the_face": "It moves atoms of the slab by up to about 1.8 Å."}, "known_errors": ["Against 9 binding energies of H, O and small molecules on Ru, Rh and Ir, derived from measurements, the mean absolute error was 0.33 eV (29% of the mean size) in rev-vdW-DF2, 0.49 (43%) in r²SCAN+rVV10, 0.33 (29%) in optB88-vdW and 0.29 (25%) in RPBE. In rev-vdW-DF2, all of them were too strong. RPBE's error is mostly that of NH₃ and two alkanes, which it binds too weakly or not at all. In rev-vdW-DF2, 7 differences between them of over 0.2 eV (0.61 on average) were 25% off, and 100% had the right sign. So rev-vdW-DF2 missed our pass mark (0.2 eV and 25%, with differences under 50% off and 85% right in sign). Trends between faces are barely tested. No measured case had a halogen, a precursor or a large ligand, or was on Mo or a compound.", "That check is of clean faces. Among spectators only two values were checked, water's binding among O on Ru and CO's barrier to burning among O on Rh (with 0.44 of a layer, against the measured 0.5), and the mean absolute error was 0.18 eV (20% of the mean size) in rev-vdW-DF2, 0.33 (37%) in r²SCAN+rVV10, 0.18 (21%) in optB88-vdW and 0.27 (30%) in RPBE. These are too few for a pass.", "A lower arrangement may exist. A fragment that is no step's reactant has seldom had such a start.", "Of 161 random states and tops on covered faces, a search twice as long from another seed found one lower by over 0.1 eV for 29 (18%), by 1.12 eV at most, and only a higher one for 25. It found one for 1 of the 2 that had none.", "In 14 random cases with no spin in the narrower cells, VASP's r²SCAN+rVV10 gave the saddles' heights over their two ends within 0.008 eV of this program's on average (1.0% of their mean size), and 0.04 eV at worst."], "search": "The learned potential PET-MAD relaxed 112 starts, and then 64 changes to the lowest. Another learned potential relaxed the lowest again, with more starts. DFT relaxed 5 of the proposed structures.", "reaction": "CH3CHCH2(g) → CH3CHCH2*", "its_energy_eV": {"covered": {"rev-vdW-DF2": -1.33, "r²SCAN+rVV10": -1.58, "optB88-vdW": -1.26, "RPBE": -0.42, "range": "1.16 eV, 101% of their mean size (0.32 eV without RPBE)", "signs": "agree"}, "clean": {"rev-vdW-DF2": -1.72, "r²SCAN+rVV10": -2.05, "optB88-vdW": -1.71, "RPBE": -1.1}}, "rise_from_the_clean_face_eV": {"rev-vdW-DF2": 0.39, "r²SCAN+rVV10": 0.48, "optB88-vdW": 0.45, "RPBE": 0.68, "range": "0.29 eV, 58% of their mean size (0.09 eV without RPBE)", "signs": "agree"}, "in_rev-vdW-DF2": {"bonded": "C to 1 Pt (×2)", "bonded_on_the_clean_face": "C to 1 Si (×2)", "bonds_to_the_slab_Å": {"C1–Pt(l)": [2.12], "C4–Pt(l)": [2.12]}, "own_bonds_Å": {"C1–H2": 1.1, "C1–H3": 1.1, "C1–C4": 1.47, "C4–H5": 1.1, "C4–C6": 1.51, "C6–H7": 1.1, "C6–H8": 1.1, "C6–H9": 1.11}, "bader_charge_e": 0.06, "bader_charges_e": {"C1": -0.11, "H2": 0.05, "H3": 0.04, "C4": -0.03, "H5": 0.03, "C6": 0.03, "H7": 0.01, "H8": 0.02, "H9": 0.01}, "work_function_eV": {"the_layer_alone": 5.52, "with_it": 5.03}, "wavenumbers_cm-1": "58 70 145 222 257 360 418 513 681 870 911 965 985 1029 1107 1166 1305 1349 1383 1417 1428 2902 2920 2946 2976 3008 3011", "structure_Å": "C1 0.00 0.00 2.76; H2 0.49 0.91 3.14; H3 -0.96 -0.21 3.26; C4 0.88 -1.17 2.66; H5 1.93 -0.93 2.87; C6 0.42 -2.44 3.35; H7 -0.62 -2.69 3.09; H8 1.06 -3.30 3.09; H9 0.48 -2.29 4.44; Pt(l) -0.79 0.78 0.95; Pt(l) 0.96 -1.45 0.56"}, "doubts": ["Some of these results are doubtful; see the notes after them."], "notes_on_the_results": {"doubts": ["CH3CHCH2* moves distant atoms of the slab or the layer by up to 1.01 Å, so its energy may include a change of the face itself.", "The layer itself may not last. In rev-vdW-DF2 a structure of it in which one of the slab's atoms left its site lay 0.66 eV lower, and was set aside."]}, "run_times": ["a search for a fragment's layers with the learned potential PET-MAD (128 atoms): 9,086 s on 16 vCPUs (AMD EPYC).", "anneals by molecular dynamics, and relaxations with a learned potential, and not DFT (116 atoms): 107 s on one shared H100.", "relaxations with a learned potential, and not DFT, 2 runs (116 to 125 atoms): 4 to 15 s each on one shared H100.", "rev-vdW-DF2 relaxation of a slab in our DFT code, 9 runs (116 to 125 atoms): 195 to 1,411 s each on 16 vCPUs (AMD EPYC, Intel Xeon).", "rev-vdW-DF2 single point on a slab in our DFT code, with a search for lower electronic states, 6 runs (116 to 125 atoms): 68 to 964 s each on 16 vCPUs (AMD EPYC, Intel Xeon).", "a search for a fragment's poses with the learned potential PET-MAD (125 atoms): 1,535 s on 16 vCPUs (Intel Xeon).", "r²SCAN+rVV10 single point on a slab in our DFT code, with a search for lower electronic states, 3 runs (116 to 125 atoms): 199 to 926 s each on 16 vCPUs (AMD EPYC, Intel Xeon).", "optB88-vdW single point on a slab in our DFT code, with a search for lower electronic states, 3 runs (116 to 125 atoms): 80 to 98 s each on 16 vCPUs (AMD EPYC, Intel Xeon).", "RPBE single point on a slab in our DFT code, with a search for lower electronic states, 3 runs (116 to 125 atoms): 47 to 98 s each on 16 vCPUs (AMD EPYC, Intel Xeon).", "rev-vdW-DF2 force constants of an adsorbate by finite differences in our DFT code, 2 runs (125 atoms): 1,138 to 1,896 s each on 16 vCPUs (Intel Xeon)."]}